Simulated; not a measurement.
{"formula": "CsInIBr", "space_group": "Pm", "property": "spin–orbit splittings at the band edges", "method": {"name": "r²SCAN with spin–orbit coupling", "program": "dft", "known_error": "In our tests on 11 semiconductors with no atom heavier than tellurium, r²SCAN's split-off energies were typically 5% under the measured ones (in Carrier and Wei, arXiv:cond-mat/0403409), while its gaps are usually too narrow, and its spin splittings have had only one test against measurement (Sakano et al., arXiv:1205.3005)."}, "notes": ["The bands, and so the gap, were made self-consistent with spin–orbit coupling, with no atom moved.", "The ground state's gap with the coupling is from another run, whose band edges were sought in another way.", "Coordinates of k are in the reciprocal axes of the conventional cell.", "The remaining notes are on the crystal's structure and ground state.", "The gap of a halide in r²SCAN+rVV10 is typically 25 to 35% too narrow, by our tests."], "caution": "The crystal's structure or ground state is in some doubt; see the notes after the results.", "structure": {"cell": {"a": 4.851, "b": 5.411, "c": 6.806, "beta": 105.59}, "sites": [["Cs", "1a", 0, 0, 0], ["In", "1b", 0.6565, 0.5, 0.5796], ["I", "1b", 0.5382, 0.5, 0.1176], ["Br", "1a", 0.3178, 0, 0.5607]], "relaxed_in": "r²SCAN+rVV10", "starting_structure": "a calculated one from the Alexandria database"}, "values": {"r²SCAN_gap_without_the_coupling_eV": 1.97, "r²SCAN_gap_with_the_coupling_eV": 1.87, "valence_top_at": "near k = (0.03, 0.5, 0.48)", "conduction_bottom_at": "near k = (0.49, 0.01, −0.34)", "valence_spin_splitting_meV": 32, "valence_spin_splitting_coefficient_α_eV_Å": 0.41, "conduction_spin_splitting_meV": 96}, "ground_state": {"method": "r²SCAN+rVV10", "program": "dft", "energy_above_hull_meV_per_atom": 83, "magnetic_order": "none"}, "notes_on_the_results": {"notes": ["Without the coupling, neither edge is a threefold level that lies clear of the other bands, so no split-off energy is given.", "Spins at the valence edge: the band's two branches lie 32 meV apart. The edge lies 0.046 Å⁻¹ from the zone-boundary point k = (0, 0.5, 0.5), where time reversal makes them meet, and 7.4 meV higher than the band there. Near that point they part by 2αk, with a linear coefficient α of 0.41 eV Å roughly along [1 0 −1], 0.23 along [0 1 0], and next to nothing at right angles to both. The spins circle round the point at right angles to k, in Rashba's pattern. Their component along any one axis makes up at most 76% of their squared length, with each direction of k weighted by its splitting squared. Rashba's pattern makes up 92% of the spins' squared length, with the same weights.", "Spins at the conduction edge: the band's two branches lie 96 meV apart. The edge lies 0.149 Å⁻¹ from the zone-boundary point k = (0.5, 0, −0.5), where time reversal makes them meet, and 86 meV lower than the band there. The mean of the two branches is lower at the edge too, and without the coupling the edge already lies 0.13 Å⁻¹ from that point. So it has been moved by something besides the splitting, and no linear coefficient describes it. Close to that point the band's branches part by 2αk, with α of 0.49 eV Å roughly along [0 0 1], 0.42 along [0 1 0], and next to nothing at right angles to both, which doesn't count as the edge's.", "The remaining notes are on the crystal's structure and ground state.", "The crystal's relaxation moved far from the starting structure."]}, "run_times": {"this_property": ["r²SCAN single point, 2 runs (4 atoms): 10 s (60 k-points) and 13 s (224 k-points) on 4 vCPUs (Intel Xeon).", "r²SCAN single point with band energies, 3 runs (4 atoms, 60 k-points): from 9 s (bands at 53 k-points) to 31 s (bands at 128 k-points) on 4 vCPUs, summing to 49 s.", "r²SCAN+SOC single point with band energies (4 atoms, 60 k-points, with a search for the band edges over many further k-points): 20 s on 16 vCPUs (AMD EPYC).", "Together these used 10 vCPU-minutes."]}}